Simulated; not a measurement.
{"formula": "NiTeO3", "space_group": "Pnma", "property": "band gap", "method": {"name": "HSE06, without phonons or spin–orbit coupling, but for the values that name the coupling", "program": "dft", "known_error": "In our tests on 44 magnetic insulators of 3d metals, HSE06 missed the measured gap, mostly an edge of absorption, by 0.7 eV on average, and was usually too wide."}, "notes": ["HSE06's band edges were sought on its k-mesh, at points where the ground state's bands lie at or near their edges, and where its own levels pointed to a narrower gap. So a place that symmetry doesn't fix is usually taken from those bands, and is only rough.", "Excitations within a partly filled d shell can absorb light far below this gap.", "That is with the moments along c, and is only an estimate, since a magnet's band edges may be other states in the two methods.", "Coordinates of k are in the reciprocal axes of the conventional cell.", "The remaining notes are on the crystal's structure and ground state.", "r²SCAN+U can choose the wrong magnetic order, or give one to a crystal that really has none."], "caution": "The crystal's structure or ground state is in some doubt; see the notes after the results.", "structure": {"cell": {"a": 5.977, "b": 7.512, "c": 5.231}, "sites": [["Ni", "4a", 0, 0, 0], ["Te", "4c", 0.0146, 0.25, 0.4847], ["O", "4c", 0.4468, 0.25, 0.6587], ["O", "8d", 0.1805, 0.5634, 0.6413]], "relaxed_in": "r²SCAN+U (U = 2.4 eV on Ni)", "starting_structure": "a calculated one from the Materials Project"}, "values": {"band_gap_eV": 3.81, "gap_type": "indirect, but nearly direct", "valence_top_at": "near k = (0, 0.08, 0.17)", "conduction_bottom_at": "near k = (0.14, 0.5, 0.5)", "least_direct_gap_eV": 3.82, "least_direct_gap_at": "near k = (0, 0.14, 0.09)", "band_gap_with_spin_orbit_eV": 3.78, "sizes_of_the_largest_moments_within_atomic_spheres_μB": {"Ni": 1.72}}, "measured": ["Measured: ordered moment 1.88 μB (for Ni, along b, 2.5 K, neutron powder diffraction)."], "ground_state": {"method": "r²SCAN+U", "program": "dft", "energy_above_hull_meV_per_atom": 44, "band_gap_eV": 2.89, "band_gap_with_spin_orbit_eV": 2.86, "magnetic_order": "antiferromagnetic"}, "notes_on_the_results": {"notes": ["The gap with spin–orbit coupling is HSE06's, less the 0.03 eV that the coupling takes from the gap in r²SCAN+U on this structure.", "The remaining notes are on the crystal's structure and ground state.", "Learned potentials relaxed some other structures of this formula and put them higher, and DFT didn't calculate them, so one may still be lower."]}, "run_times": {"this_property": ["HSE06 single point with band energies (20 atoms, 36 k-points, bands at 11 k-points, spin-polarised): 69 s on 16 vCPUs (AMD EPYC)."]}}